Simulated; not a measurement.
{"formula": "Hf2CrSi2", "space_group": "P4/mbm", "property": "magnetic ground state among collinear orders", "method": {"name": "r²SCAN", "program": "dft", "known_error": "On metals of V to Ni other than oxides and halides in our tests, it told rightly whether a magnet has a net moment or is an antiferromagnet in 82 of 96, made strong magnets' net moments 14% too large on average, and gave moments to 13 of 22 that have no magnetic order. Its competing phases and elements may have used any of our builds. Put on one zero, their energies agreed within 0.13 meV per atom in nine of ten, but about one magnetic run in fifty ended in another state."}, "notes": ["The moments are spins alone, and a site's is that within a sphere whose radius is about 0.4 of its atom's shortest bond.", "The values with spin–orbit coupling rest on a further run, with no atom moved and the spins started along c. All the others leave it out.", "r²SCAN puts the magnetic metals Cr, Fe and Co too low in energy beside many of their compounds, so one that has been made can seem unstable, most of all where that element is among its competing phases.", "Plain r²SCAN's moments in the antiferromagnetic metals that we tested were about right where the measured ones are large, but 1 to 2 μB too high where those are about 2 μB or less. Plain r²SCAN also gives moments, small or large, to many metals that have no magnetic order."], "caution": "Some of these results are doubtful; see the notes after them.", "structure": {"cell": {"a": 6.48, "c": 3.917}, "sites": [["Hf", "4g", 0.1735, 0.6735, 0], ["Cr", "2b", 0, 0, 0.5], ["Si", "4h", 0.3686, 0.8686, 0.5]], "relaxed_in": "r²SCAN", "starting_structure": "a calculated one from the Alexandria database"}, "values": {"magnetic_order": "antiferromagnetic", "kind_of_order_is_decided_in_this_method": true, "net_moment_μB_per_formula_unit": 0.0, "site_moments_μB": {"Hf": [0.14, -0.14, 0.0], "Cr": [2.56, -2.56], "Si": [0.04, -0.04, 0.0]}, "with_spin_orbit": {"sizes_of_spin_moments_μB": {"Cr": 2.56}}, "without_it_on_the_same_k_points": {"sizes_of_spin_moments_μB": {"Cr": 2.55}}, "list_of_orders": [{"order": "the ground state's order (spins opposed in none of the Cr–Cr pairs at 3.92 Å, half at 4.58 Å and all at 6.48 Å)", "energy_meV_per_magnetic_atom": -16.6}, {"order": "parallel spins", "energy_meV_per_magnetic_atom": 0}, {"order": "spins opposed in all of the Cr–Cr pairs at 3.92 Å, half at 4.58 Å and all at 6.48 Å", "energy_meV_per_magnetic_atom": 1.8}, {"order": "spins opposed in none of the Cr–Cr pairs at 3.92 Å, half at 4.58 Å and half at 6.48 Å", "energy_meV_per_magnetic_atom": 5.6}]}, "ground_state": {"method": "r²SCAN", "program": "dft", "energy_above_hull_meV_per_atom": 64}, "notes_on_the_results": {"notes": ["By their coarse meshes of k-points, the list's energies can be several meV off.", "Spins are parallel out to 3.92 Å, and opposed in half of the Cr–Cr pairs at 4.58 Å and in half at 6.03 Å. The spins form alternating (110) layers, 4.6 Å apart.", "This is the lowest state found from 21 collinear starts. The list's distances and energies, per Cr, are from rougher runs with fewer k-points, on one structure close to the final one. With the two compared states relaxed and with the full k-points, this state lies 14.6 meV per Cr below parallel spins. The list leaves out further states, from +49 up.", "In its magnetic order, a distortion strains the crystal by up to 0.3%, which is averaged out in the structure that is given."]}}